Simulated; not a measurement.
{"formula": "Y3PtSn3", "space_group": "C2/m", "property": "relaxed structure and formation energy", "method": {"name": "r²SCAN", "program": "dft", "known_error": "On alloys and other crystals with few anions or none in our tests, it missed measured formation enthalpies by 0.05 eV per atom and volumes by 1.5% on average. Its competing phases and elements may have used any of our builds. Put on one zero, their energies agreed within 0.13 meV per atom in nine of ten, but about one magnetic run in fifty ended in another state."}, "notes": ["A learned potential took the relaxation's first steps, and DFT finished it. No distortion of lower symmetry was looked for, except any that an order of spins or orbitals brings, so the crystal may be unstable against one.", "The values with spin–orbit coupling rest on a further run, with no atom moved. All the others leave it out.", "The hull is built from a list of measured and predicted phases of these elements, in the same method. Most of those were relaxed by a learned potential and then loosely by DFT, which in a few left the potential's cell as it was.", "In our tests the cohesive energies of 22 transition metals missed by 0.4 eV per atom on average, and a compound carries its elements' errors in proportion.", "The states at the Fermi level are averaged over about 0.1 eV.", "A label such as Y1 counts that element's sites, in the structure's order.", "The formation energy is relative to hcp Y (ferromagnetic in r²SCAN, unlike the real metal; the moments lower that metal by about 40 meV per Y atom), fcc Pt and grey Sn.", "Our list of phases has no other structure of this formula, so none was compared.", "r²SCAN puts grey tin, the reference for Sn, about 0.1 eV per atom too far below white tin, the metal (against the real difference in Mehl et al., arXiv:2010.07168). So a metal's formation energy can be about 0.1 eV too high for each Sn atom, as our fit to measured intermetallics also finds, with a wide scatter. That changes its energy above the hull only where elemental Sn is a competing phase."], "structure": {"cell": {"a": 11.121, "b": 4.505, "c": 14.937, "beta": 109.59}, "sites": [["Y", "4i", 0.0235, 0, 0.3791], ["Y", "4i", 0.0974, 0, 0.9232], ["Y", "4i", 0.2384, 0, 0.2356], ["Pt", "4i", 0.2546, 0, 0.6177], ["Sn", "4i", 0.3553, 0, 0.465], ["Sn", "4i", 0.3703, 0, 0.9237], ["Sn", "4i", 0.4782, 0, 0.7667]], "relaxed_in": "r²SCAN", "before_relaxation": {"source": "a calculated one from the Alexandria database", "space_group": "C2/m", "cell": {"a": 11.166, "b": 4.501, "c": 15, "beta": 109.37}, "sites": [["Y", "4i", 0.0206, 0, 0.3779], ["Y", "4i", 0.0983, 0, 0.9238], ["Y", "4i", 0.2363, 0, 0.2355], ["Pt", "4i", 0.2587, 0, 0.6197], ["Sn", "4i", 0.3551, 0, 0.4654], ["Sn", "4i", 0.3709, 0, 0.9239], ["Sn", "4i", 0.4824, 0, 0.7683]]}}, "values": {"formation_energy_eV_per_atom": -0.967, "energy_above_hull_meV_per_atom": 27, "cohesive_energy_eV_per_atom": 4.94, "band_gap_eV": 0.0, "states_at_fermi_level_per_eV_per_atom": 0.53, "unenhanced_sommerfeld_coefficient_mJ_per_K2_per_mol_of_atoms": 1.26, "density_g_per_cm3": 7.71, "volume_Å3_per_atom": 25.18, "magnetic_order": "none", "formation_energy_with_spin_orbit_eV_per_atom": -0.962, "band_gap_with_spin_orbit_eV": 0.0, "states_at_fermi_level_with_spin_orbit_per_eV_per_atom": 0.53, "dimensions_of_bonding": 3, "is_polar": false, "nearest_neighbours_Å": {"Pt–Sn": 2.66, "Sn–Sn": 2.97, "Y–Sn": 3.03, "Y–Pt": 3.11}, "neighbours": {"Y1": "4 Pt (1 at 3.11, 2 at 3.33 and 1 at 3.63 Å), 7 Sn at 3.13 to 3.48 Å and 4 Y (1 at 3.71, 1 at 3.82 and 2 at 3.89 Å)", "Y2": "7 Sn at 3.03 to 3.39 Å and 2 Y at 3.65 and 3.69 Å", "Y3": "2 Pt at 3.13 Å, 6 Sn at 3.16 to 3.29 Å and 4 Y (1 at 3.69, 1 at 3.71 and 2 at 3.89 Å)", "Pt": "4 Sn (2 at 2.66, 1 at 2.73 and 1 at 2.86 Å) and 5 Y (1 at 3.11, 2 at 3.13 and 2 at 3.33 Å)", "Sn1": "3 Pt (2 at 2.66 and 1 at 2.86 Å), 1 Sn at 3.03 Å and 6 Y at 3.20 to 3.48 Å", "Sn2": "2 Sn at 2.97 and 3.02 Å and 7 Y at 3.03 to 3.39 Å", "Sn3": "1 Pt at 2.73 Å, 1 Sn at 2.97 Å and 7 Y at 3.13 to 3.29 Å"}, "lowest_mixture_of_other_formulas": [{"formula": "YSn", "space_group": "Cmcm", "share_of_atoms": 0.571, "formation_energy_eV_per_atom": -0.853, "structure_is_by_analogy": true}, {"formula": "YPtSn", "space_group": "P-62m", "share_of_atoms": 0.429, "formation_energy_eV_per_atom": -1.183, "structure_is_by_analogy": true}], "energy_above_that_mixture_meV_per_atom": 27}, "notes_on_the_results": {"notes": ["The relaxed crystal is itself among the listed phases, one from Alexandria.", "No lower state came from starting with parallel or opposed spins."]}, "run_times": {"relaxation_and_ground_state": ["The learned potential PET-MAD, first guess at the structure, which DFT may not use (14 atoms): 11 s on 4 vCPUs (AMD EPYC).", "r²SCAN single point (14 atoms, 36 k-points, spin-polarised): 41 s on 4 vCPUs (AMD EPYC).", "r²SCAN single point, 11 runs: from 7 s (14 atoms, 120 k-points, light settings) to 54 s (28 atoms, 60 k-points, spin-polarised, light settings) on 16 vCPUs, summing to 3.7 min.", "r²SCAN relaxation (14 atoms, 120 k-points, 6 steps): 18 s on 16 vCPUs (AMD EPYC).", "r²SCAN single point with band energies (14 atoms, 144 k-points, bands at 215 k-points): 30 s on 16 vCPUs (AMD EPYC).", "r²SCAN single point with density of states (14 atoms, 98 k-points, 784-point k-mesh for the density of states): 12 s on 16 vCPUs (AMD EPYC).", "r²SCAN+SOC single point with density of states (14 atoms, 98 k-points, 784-point k-mesh for the density of states): 1.9 min on 16 vCPUs (AMD EPYC).", "Together these used 1.8 vCPU-hours."]}}